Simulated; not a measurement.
{"formula": "MgIr3B2", "space_group": "P6/mmm", "property": "orbital make-up of the electronic states", "method": {"name": "r²SCAN, with Löwdin's projections of the states", "program": "our DFT code", "known_error": "In our tests on 61 crystals, our DFT code and VASP agreed within 0.05 eV on a centre and 1 point on a share nine times in ten, but another choice of orbitals often changes a share by 10 to 60% of itself, and typically moves a centre by 0.1 eV, or by 0.3 for an early metal's d and 0.7 for a metal's p."}, "notes": ["Our DFT code projects the states on free atoms' orbitals, made orthogonal by Löwdin's method, and our own script averages over energy, so counts and shares are approximate.", "A shell's centre is the mean energy of the middle 80% of its filled states, over all its element's atoms, and its marks are the means around their 10% and 90% points. Its count includes its share of the bonds, so a formally empty shell has one too.", "Energies are from the Fermi level, and states are counted down to −12 eV, or −17 for B 2p. A shell may have gaps between its marks, so its centre is a mean and needn't be a level. Weight in a distant band can pull a mark far out, and the centre too.", "Densities of states are of both spins, and are converged to about 5%, except beside narrow peaks and in dips. Those at the Fermi level are averaged over about 0.1 eV, so beside a steep edge they take in its tail.", "The rest of the states lies in shells that aren't named, such as most elements' outer s, or in no orbital, as between the atoms. Most metals' empty p shells aren't projected on, so their neighbours' counts and shares take in part of that weight.", "These states are calculated without spin–orbit coupling, which would split Ir 5d."], "values": {"filled_shells": {"Ir 5d": {"electrons_per_atom": 7.9, "centre_eV": -3.67, "lower_mark_eV": -7.2, "upper_mark_eV": -1.2}, "B 2p": {"electrons_per_atom": 2.6, "centre_eV": -5.39, "lower_mark_eV": -8.4, "upper_mark_eV": -1.8}}, "states_at_the_fermi_level_per_eV_per_atom": 0.17, "mean_states_per_eV_per_atom_in_ranges_from_the_fermi_level": {"−1.5 to 0 eV": 0.49, "−0.3 to 0 eV": 0.19, "0 to 0.3 eV": 0.15, "0 to 1.5 eV": 0.23}, "shares_at_the_fermi_level_percent": {"Ir 5d": 60, "B 2p": 17, "the rest": 23}, "states_at_the_fermi_level_per_eV_per_atom_of_its_element": {"Ir 5d": 0.2, "B 2p": 0.087}}, "structure": {"cell": {"a": 5.549, "c": 2.885}, "sites": [["Mg", "1a", 0, 0, 0], ["Ir", "3g", 0.5, 0, 0.5], ["B", "2c", "1/3", "2/3", 0]], "relaxed_in": "r²SCAN", "starting_structure": "a calculated one from the Open Quantum Materials Database"}, "ground_state": {"method": "r²SCAN", "program": "our DFT code", "energy_above_hull_meV_per_atom": 10, "magnetic_order": "none"}, "notes_on_the_results": {"notes": ["Within 1.5 eV of the Fermi level the density of states, per eV and atom and averaged over about 0.1 eV, is highest (1.05) at the lower end of that range. Within 1.5 eV of the Fermi level it is lowest (0.13) at +0.40 eV."]}, "run_times": {"this_property": ["Our DFT code, r²SCAN single point with density of states (6 atoms, 768 k-points, 4,508-point k-mesh for the density of states): 19 s on 4 vCPUs (AMD EPYC)."]}}